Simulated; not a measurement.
{"formula": "Pd12ZnAl3", "space_group": "P4/mmm", "property": "Bader charges", "method": {"name": "r²SCAN, with Bader's analysis of the density", "program": "our DFT code", "known_error": "In our tests on over 100 crystals, our DFT code's and VASP's mean charges of an element differed by 0.01 e in the median, and by about 0.3 e at most, in perchlorates, where our DFT code's match a calculation with all the electrons."}, "notes": ["Sites are numbered by element in the order of the structure's list, and are given only where an element's atoms differ by 0.05 e or more.", "A Bader charge is not an oxidation state: in a salt it's usually smaller, and in an alloy it also counts how the atoms share the space.", "Our own script averages the atoms' charges, and gives any maximum of the density on a bond between two like atoms of a non-metal or metalloid to those atoms.", "Electrons between the atoms, as in an electride, count as an atom's unless the density has a maximum there."], "values": {"mean_charges_e": {"Pd": -0.49, "Zn": 0.56, "Al": 1.77}, "charges_of_unlike_sites_e": {"Pd1": -0.22, "Pd2": -0.58, "Pd3": -0.56, "Pd4": -0.42, "Pd5": -0.57}, "mean_basin_volumes_Å3": {"Pd": 16.6, "Zn": 11.3, "Al": 7.1}}, "structure": {"cell": {"a": 3.873, "c": 15.483}, "sites": [["Pd", "1a", 0, 0, 0], ["Pd", "1b", 0, 0, 0.5], ["Pd", "2g", 0, 0, 0.2509], ["Pd", "4i", 0, 0.5, 0.1264], ["Pd", "4i", 0, 0.5, 0.3751], ["Zn", "1c", 0.5, 0.5, 0], ["Al", "1d", 0.5, 0.5, 0.5], ["Al", "2h", 0.5, 0.5, 0.2486]], "relaxed_in": "r²SCAN", "starting_structure": "a calculated one from the Alexandria database"}, "ground_state": {"method": "r²SCAN", "program": "our DFT code", "energy_above_hull_meV_per_atom": 54, "magnetic_order": "none"}, "run_times": {"this_property": ["Our DFT code, r²SCAN single point with Bader charges (16 atoms, 864 k-points): 12 s on 16 vCPUs (AMD EPYC)."]}}